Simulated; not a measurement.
{"series": "one dangling bond's passivants (at H166, a dangling bond on Si, backed by three N) in a stack of Si₃N₄ on the polar faces of Al₀.₂₅Ga₀.₇₅N, by the passivant", "what_changes": "the passivant", "about": "These values are gathered from the members' own records, and the series may have further members that aren't given here. A pair of members is compared in the methods that have both. The methods disagree on it if two put it in opposite orders, each by more than any stated margin, and it's otherwise too close to tell if one is within that margin. Signs are counted likewise. A percentage is null where the mean size is within the margin. Agreement between methods doesn't show that they're right.", "quantities": [{"quantity": "the energy that passivation takes up, in eV, with atoms exchanged with their elements and the Fermi level at mid-gap in Al₀.₂₅Ga₀.₇₅N", "methods_and_checks": ["Plane-wave PAW DFT, with waves that fade out about a cutoff of 510 eV and end at 561, the one k-point (¼, ¼, ¼) and 0.01 eV of Gaussian smearing. The meta-GGA r²SCAN and the screened hybrid HSE06 each relaxed all the atoms, at a fixed lattice. The learned potential PET-MAD proposed the forms. Each defect is in its lowest held charge, and a group such as OH is whole unless a note says otherwise. A layer's band edges are calculated apart, in the same functional on a k-mesh, and lined up by the potential at its inner atoms. They are the bulk material's, and lack a thin layer's confinement, though a monolayer's are those of the lone sheet. A crystal's have r²SCAN's shift from spin–orbit coupling, which nothing else has, and a glass's lie in the tails of its bands. Against 10 measured activation energies of H₂'s reaction with dangling bonds and of the H's loss, with zero-point terms, HSE06 was 0.35 eV off on average (16% of their size). That missed our marks, but beat predicting no change between like cases. The others' mean misses were: HISS 0.36 eV (17%), r²SCAN 0.39 eV (18%). At the Si and Ge of a channel, its barriers counted from H₂ in the gas were on average 0.33 eV too low (21%), and its energies to free an H atom 0.48 eV too high (18%). Some of the measured barriers count from H₂ dissolved in the oxide, which could move that first error by 0.1 eV (6%) either way. Those are all in Si, SiGe, SiC or SiO₂, and no other material's, passivant's or step's energy was checked. r²SCAN's anharmonic X–H stretches were on average 2.6% from 12 measured ones, some of them on free surfaces. That failed our check, as it did no better between like cases than predicting no change. Against 10 measured levels of dangling bonds at Si and SiC under SiO₂, HSE06 was 0.58 eV off on average (28% of the gap). That failed our check, as it did no better between like cases than predicting no change. On Si its +1/0 levels were on average 0.31 eV too low (28%), and its 0/−1 levels 0.13 eV too high (12%). On SiC those of a C adatom over a second-layer C, which may not be the measured centre, were 2.01 eV too high (62%). On the hollow site, which was tried afterwards, its +1/0 level was 0.43 eV too low (13%), and its 0/−1 level 0.92 eV too high (28%). Against 46 measured levels of main-group defects in bulk crystals, placed in the middle of such stacks' channels, HSE06 gave a value for 43, and was 0.13 eV off on average (7% of the gap). That missed our marks, but beat predicting no change between like cases. Against 24 measured levels of transition metals placed likewise, HSE06 was 0.18 eV off on average (13% of the gap). That passed our check. Against 9 measured levels in insulators, which are less surely assigned, HSE06 gave a value for 7, and was 0.54 eV off on average (8% of the insulator's calculated gap), mostly too low. That missed our marks, but beat predicting no change between like cases. Against 36 measured valence offsets at insulators, HSE06 was 0.73 eV off on average (36% of their size), mostly too low. That missed our marks, but beat predicting no change between like cases. HSE06's isotropic hyperfine couplings were a median of 22% from 9 measured ones. That missed our marks, but beat predicting no change between like cases. For Si₃N₄ on the polar faces of Al₀.₂₅Ga₀.₇₅N, the HSE06 barrier for holes from Al₀.₂₅Ga₀.₇₅N into amorphous Si₃N₄, at its (0001) face, is 0.83 eV (19% of the latter layer's calculated gap) under one laboratory's measurement. For Si₃N₄ on the polar faces of Al₀.₂₅Ga₀.₇₅N, the HSE06 barrier for electrons from Al₀.₂₅Ga₀.₇₅N into amorphous Si₃N₄, at its (0001) face, is 0.70 eV (94%) over one laboratory's measurement. At the nitride's K centre (a dangling bond on Si with three N behind it), HSE06 had the neutral's spin on that Si, as measured, at 6 of 6 sites, and the measured negative U at 2 of 6 sites (with no value at 1). The mean of its two levels was 1.22 eV too low (27% of the gap). This is no independent check. "], "members": [{"member": "As in place of the Si", "HSE06": 0.9, "HISS": 1.0, "r²SCAN": 1.01}, {"member": "B in place of the Si", "HSE06": -1.52, "HISS": -1.43, "r²SCAN": -1.35}, {"member": "Cl", "note": "The stack was built round an H atom at this site, so a larger passivant may have less room than one that was there as the insulator grew.", "HSE06": -2.29, "HISS": -2.55, "r²SCAN": -2.43}, {"member": "F", "note": "The stack was built round an H atom at this site, so a larger passivant may have less room than one that was there as the insulator grew.", "HSE06": -5.71, "HISS": -6.03, "r²SCAN": -5.83}, {"member": "H", "note": "At the valence edge the capped site is only metastable, as HSE06 puts it 2.43 eV over the bare defect and a separate proton. The energies given are the capped site's, and no form with the H as a proton beside the bare defect is counted.", "HSE06": -1.73, "HISS": -1.83, "r²SCAN": -1.69}, {"member": "NH₂", "note": "The stack was built round an H atom at this site, so a larger passivant may have less room than one that was there as the insulator grew.", "HSE06": -2.72, "HISS": -3.04, "r²SCAN": -2.76}, {"member": "P in place of the Si", "HSE06": -0.22, "HISS": -0.16, "r²SCAN": -0.05}, {"member": "Sb in place of the Si", "note": "With the passivant: In r²SCAN charge 0 lies 0.15 eV lower, by its relaxation alone, once the defect has moved to a site nearby, which isn't counted here. With the passivant: In HSE06's charge +2 the stack's own anions have bonded to each other (N273–N283), which takes two holes. A level that makes such a bond may be the stack's own, and the search reaches it beside only some defects. ", "HSE06": 1.56, "HISS": 1.68, "r²SCAN": 1.55}], "agreement": {"margin": 0.05, "all methods": {"on_each_member's_sign": {"agree": 7, "disagree": 0, "too_close_to_tell": 1}, "on_each_pair's_order": {"agree": 28, "disagree": 0}}, "HISS against HSE06": {"on_each_member's_sign": {"agree": 8, "disagree": 0}, "on_each_pair's_order": {"agree": 28, "disagree": 0}, "mean_difference": -0.0788, "mean_absolute_difference_as_percent_of_the_mean_size": 8.2, "mean_absolute_difference_in_changes_between_members_as_percent_of_their_mean_size": 8.5}, "r²SCAN against HSE06": {"on_each_member's_sign": {"agree": 7, "disagree": 0, "too_close_to_tell": 1}, "on_each_pair's_order": {"agree": 28, "disagree": 0}, "mean_difference": 0.0225, "mean_absolute_difference_as_percent_of_the_mean_size": 4.8, "mean_absolute_difference_in_changes_between_members_as_percent_of_their_mean_size": 5.5}}}, {"quantity": "the level 0/−1 with the passivant, in eV over the valence edge of Al₀.₂₅Ga₀.₇₅N", "methods_and_checks": ["Plane-wave PAW DFT, with waves that fade out about a cutoff of 510 eV and end at 561, the one k-point (¼, ¼, ¼) and 0.01 eV of Gaussian smearing. The meta-GGA r²SCAN and the screened hybrid HSE06 each relaxed all the atoms, at a fixed lattice. The learned potential PET-MAD proposed the forms. Each defect is in its lowest held charge, and a group such as OH is whole unless a note says otherwise. A layer's band edges are calculated apart, in the same functional on a k-mesh, and lined up by the potential at its inner atoms. They are the bulk material's, and lack a thin layer's confinement, though a monolayer's are those of the lone sheet. A crystal's have r²SCAN's shift from spin–orbit coupling, which nothing else has, and a glass's lie in the tails of its bands. Against 10 measured activation energies of H₂'s reaction with dangling bonds and of the H's loss, with zero-point terms, HSE06 was 0.35 eV off on average (16% of their size). That missed our marks, but beat predicting no change between like cases. The others' mean misses were: HISS 0.36 eV (17%), r²SCAN 0.39 eV (18%). At the Si and Ge of a channel, its barriers counted from H₂ in the gas were on average 0.33 eV too low (21%), and its energies to free an H atom 0.48 eV too high (18%). Some of the measured barriers count from H₂ dissolved in the oxide, which could move that first error by 0.1 eV (6%) either way. Those are all in Si, SiGe, SiC or SiO₂, and no other material's, passivant's or step's energy was checked. r²SCAN's anharmonic X–H stretches were on average 2.6% from 12 measured ones, some of them on free surfaces. That failed our check, as it did no better between like cases than predicting no change. Against 10 measured levels of dangling bonds at Si and SiC under SiO₂, HSE06 was 0.58 eV off on average (28% of the gap). That failed our check, as it did no better between like cases than predicting no change. On Si its +1/0 levels were on average 0.31 eV too low (28%), and its 0/−1 levels 0.13 eV too high (12%). On SiC those of a C adatom over a second-layer C, which may not be the measured centre, were 2.01 eV too high (62%). On the hollow site, which was tried afterwards, its +1/0 level was 0.43 eV too low (13%), and its 0/−1 level 0.92 eV too high (28%). Against 46 measured levels of main-group defects in bulk crystals, placed in the middle of such stacks' channels, HSE06 gave a value for 43, and was 0.13 eV off on average (7% of the gap). That missed our marks, but beat predicting no change between like cases. Against 24 measured levels of transition metals placed likewise, HSE06 was 0.18 eV off on average (13% of the gap). That passed our check. Against 9 measured levels in insulators, which are less surely assigned, HSE06 gave a value for 7, and was 0.54 eV off on average (8% of the insulator's calculated gap), mostly too low. That missed our marks, but beat predicting no change between like cases. Against 36 measured valence offsets at insulators, HSE06 was 0.73 eV off on average (36% of their size), mostly too low. That missed our marks, but beat predicting no change between like cases. HSE06's isotropic hyperfine couplings were a median of 22% from 9 measured ones. That missed our marks, but beat predicting no change between like cases. For Si₃N₄ on the polar faces of Al₀.₂₅Ga₀.₇₅N, the HSE06 barrier for holes from Al₀.₂₅Ga₀.₇₅N into amorphous Si₃N₄, at its (0001) face, is 0.83 eV (19% of the latter layer's calculated gap) under one laboratory's measurement. For Si₃N₄ on the polar faces of Al₀.₂₅Ga₀.₇₅N, the HSE06 barrier for electrons from Al₀.₂₅Ga₀.₇₅N into amorphous Si₃N₄, at its (0001) face, is 0.70 eV (94%) over one laboratory's measurement. At the nitride's K centre (a dangling bond on Si with three N behind it), HSE06 had the neutral's spin on that Si, as measured, at 6 of 6 sites, and the measured negative U at 2 of 6 sites (with no value at 1). The mean of its two levels was 1.22 eV too low (27% of the gap). This is no independent check. "], "members": [{"member": "As in place of the Si", "HSE06": 3.02, "HISS": 3.52, "TASK": 2.58, "r²SCAN": 2.3}, {"member": "P in place of the Si", "HSE06": 3.45, "HISS": 3.94, "TASK": 3.02, "r²SCAN": 2.7}, {"member": "Sb in place of the Si", "note": "With the passivant: In r²SCAN charge 0 lies 0.15 eV lower, by its relaxation alone, once the defect has moved to a site nearby, which isn't counted here. With the passivant: In HSE06's charge +2 the stack's own anions have bonded to each other (N273–N283), which takes two holes. A level that makes such a bond may be the stack's own, and the search reaches it beside only some defects. ", "HSE06": 2.83, "HISS": 3.37, "TASK": 2.49, "r²SCAN": 2.13}], "agreement": {"margin": 0.05, "HISS against HSE06": {"on_each_member's_sign": {"agree": 3, "disagree": 0}, "on_each_pair's_order": {"agree": 3, "disagree": 0}, "mean_difference": 0.51, "mean_absolute_difference_as_percent_of_the_mean_size": 16.5, "mean_absolute_difference_in_changes_between_members_as_percent_of_their_mean_size": 8.1}, "TASK against HSE06": {"on_each_member's_sign": {"agree": 3, "disagree": 0}, "on_each_pair's_order": {"agree": 3, "disagree": 0}, "mean_difference": -0.403, "mean_absolute_difference_as_percent_of_the_mean_size": 13.0, "mean_absolute_difference_in_changes_between_members_as_percent_of_their_mean_size": 16.1}, "r²SCAN against HSE06": {"on_each_member's_sign": {"agree": 3, "disagree": 0}, "on_each_pair's_order": {"agree": 3, "disagree": 0}, "mean_difference": -0.723, "mean_absolute_difference_as_percent_of_the_mean_size": 23.3, "mean_absolute_difference_in_changes_between_members_as_percent_of_their_mean_size": 8.1}}}, {"quantity": "the level −1/−2 with the passivant, in eV over the valence edge of Al₀.₂₅Ga₀.₇₅N", "methods_and_checks": ["Plane-wave PAW DFT, with waves that fade out about a cutoff of 510 eV and end at 561, the one k-point (¼, ¼, ¼) and 0.01 eV of Gaussian smearing. The meta-GGA r²SCAN and the screened hybrid HSE06 each relaxed all the atoms, at a fixed lattice. The learned potential PET-MAD proposed the forms. Each defect is in its lowest held charge, and a group such as OH is whole unless a note says otherwise. A layer's band edges are calculated apart, in the same functional on a k-mesh, and lined up by the potential at its inner atoms. They are the bulk material's, and lack a thin layer's confinement, though a monolayer's are those of the lone sheet. A crystal's have r²SCAN's shift from spin–orbit coupling, which nothing else has, and a glass's lie in the tails of its bands. Against 10 measured activation energies of H₂'s reaction with dangling bonds and of the H's loss, with zero-point terms, HSE06 was 0.35 eV off on average (16% of their size). That missed our marks, but beat predicting no change between like cases. The others' mean misses were: HISS 0.36 eV (17%), r²SCAN 0.39 eV (18%). At the Si and Ge of a channel, its barriers counted from H₂ in the gas were on average 0.33 eV too low (21%), and its energies to free an H atom 0.48 eV too high (18%). Some of the measured barriers count from H₂ dissolved in the oxide, which could move that first error by 0.1 eV (6%) either way. Those are all in Si, SiGe, SiC or SiO₂, and no other material's, passivant's or step's energy was checked. r²SCAN's anharmonic X–H stretches were on average 2.6% from 12 measured ones, some of them on free surfaces. That failed our check, as it did no better between like cases than predicting no change. Against 10 measured levels of dangling bonds at Si and SiC under SiO₂, HSE06 was 0.58 eV off on average (28% of the gap). That failed our check, as it did no better between like cases than predicting no change. On Si its +1/0 levels were on average 0.31 eV too low (28%), and its 0/−1 levels 0.13 eV too high (12%). On SiC those of a C adatom over a second-layer C, which may not be the measured centre, were 2.01 eV too high (62%). On the hollow site, which was tried afterwards, its +1/0 level was 0.43 eV too low (13%), and its 0/−1 level 0.92 eV too high (28%). Against 46 measured levels of main-group defects in bulk crystals, placed in the middle of such stacks' channels, HSE06 gave a value for 43, and was 0.13 eV off on average (7% of the gap). That missed our marks, but beat predicting no change between like cases. Against 24 measured levels of transition metals placed likewise, HSE06 was 0.18 eV off on average (13% of the gap). That passed our check. Against 9 measured levels in insulators, which are less surely assigned, HSE06 gave a value for 7, and was 0.54 eV off on average (8% of the insulator's calculated gap), mostly too low. That missed our marks, but beat predicting no change between like cases. Against 36 measured valence offsets at insulators, HSE06 was 0.73 eV off on average (36% of their size), mostly too low. That missed our marks, but beat predicting no change between like cases. HSE06's isotropic hyperfine couplings were a median of 22% from 9 measured ones. That missed our marks, but beat predicting no change between like cases. For Si₃N₄ on the polar faces of Al₀.₂₅Ga₀.₇₅N, the HSE06 barrier for holes from Al₀.₂₅Ga₀.₇₅N into amorphous Si₃N₄, at its (0001) face, is 0.83 eV (19% of the latter layer's calculated gap) under one laboratory's measurement. For Si₃N₄ on the polar faces of Al₀.₂₅Ga₀.₇₅N, the HSE06 barrier for electrons from Al₀.₂₅Ga₀.₇₅N into amorphous Si₃N₄, at its (0001) face, is 0.70 eV (94%) over one laboratory's measurement. At the nitride's K centre (a dangling bond on Si with three N behind it), HSE06 had the neutral's spin on that Si, as measured, at 6 of 6 sites, and the measured negative U at 2 of 6 sites (with no value at 1). The mean of its two levels was 1.22 eV too low (27% of the gap). This is no independent check. "], "members": [{"member": "As in place of the Si", "HSE06": 3.57, "HISS": 4.13, "TASK": 3.27, "r²SCAN": 3.0}, {"member": "P in place of the Si", "HSE06": 3.8, "HISS": 4.42, "TASK": 3.48, "r²SCAN": 3.21}, {"member": "Sb in place of the Si", "note": "With the passivant: In r²SCAN charge 0 lies 0.15 eV lower, by its relaxation alone, once the defect has moved to a site nearby, which isn't counted here. With the passivant: In HSE06's charge +2 the stack's own anions have bonded to each other (N273–N283), which takes two holes. A level that makes such a bond may be the stack's own, and the search reaches it beside only some defects. ", "HSE06": 3.58, "HISS": 4.13, "TASK": 3.33, "r²SCAN": 3.04}], "agreement": {"margin": 0.05, "HISS against HSE06": {"on_each_member's_sign": {"agree": 3, "disagree": 0}, "on_each_pair's_order": {"agree": 2, "disagree": 0, "too_close_to_tell": 1}, "mean_difference": 0.577, "mean_absolute_difference_as_percent_of_the_mean_size": 15.8, "mean_absolute_difference_in_changes_between_members_as_percent_of_their_mean_size": 30.4}, "TASK against HSE06": {"on_each_member's_sign": {"agree": 3, "disagree": 0}, "on_each_pair's_order": {"agree": 2, "disagree": 0, "too_close_to_tell": 1}, "mean_difference": -0.29, "mean_absolute_difference_as_percent_of_the_mean_size": 7.9, "mean_absolute_difference_in_changes_between_members_as_percent_of_their_mean_size": 30.4}, "r²SCAN against HSE06": {"on_each_member's_sign": {"agree": 3, "disagree": 0}, "on_each_pair's_order": {"agree": 2, "disagree": 0, "too_close_to_tell": 1}, "mean_difference": -0.567, "mean_absolute_difference_as_percent_of_the_mean_size": 15.5, "mean_absolute_difference_in_changes_between_members_as_percent_of_their_mean_size": 21.7}}}, {"quantity": "the binding energy against the free atoms or radicals, in eV, with the Fermi level at mid-gap in Al₀.₂₅Ga₀.₇₅N", "methods_and_checks": ["Plane-wave PAW DFT, with waves that fade out about a cutoff of 510 eV and end at 561, the one k-point (¼, ¼, ¼) and 0.01 eV of Gaussian smearing. The meta-GGA r²SCAN and the screened hybrid HSE06 each relaxed all the atoms, at a fixed lattice. The learned potential PET-MAD proposed the forms. Each defect is in its lowest held charge, and a group such as OH is whole unless a note says otherwise. A layer's band edges are calculated apart, in the same functional on a k-mesh, and lined up by the potential at its inner atoms. They are the bulk material's, and lack a thin layer's confinement, though a monolayer's are those of the lone sheet. A crystal's have r²SCAN's shift from spin–orbit coupling, which nothing else has, and a glass's lie in the tails of its bands. Against 10 measured activation energies of H₂'s reaction with dangling bonds and of the H's loss, with zero-point terms, HSE06 was 0.35 eV off on average (16% of their size). That missed our marks, but beat predicting no change between like cases. The others' mean misses were: HISS 0.36 eV (17%), r²SCAN 0.39 eV (18%). At the Si and Ge of a channel, its barriers counted from H₂ in the gas were on average 0.33 eV too low (21%), and its energies to free an H atom 0.48 eV too high (18%). Some of the measured barriers count from H₂ dissolved in the oxide, which could move that first error by 0.1 eV (6%) either way. Those are all in Si, SiGe, SiC or SiO₂, and no other material's, passivant's or step's energy was checked. r²SCAN's anharmonic X–H stretches were on average 2.6% from 12 measured ones, some of them on free surfaces. That failed our check, as it did no better between like cases than predicting no change. Against 10 measured levels of dangling bonds at Si and SiC under SiO₂, HSE06 was 0.58 eV off on average (28% of the gap). That failed our check, as it did no better between like cases than predicting no change. On Si its +1/0 levels were on average 0.31 eV too low (28%), and its 0/−1 levels 0.13 eV too high (12%). On SiC those of a C adatom over a second-layer C, which may not be the measured centre, were 2.01 eV too high (62%). On the hollow site, which was tried afterwards, its +1/0 level was 0.43 eV too low (13%), and its 0/−1 level 0.92 eV too high (28%). Against 46 measured levels of main-group defects in bulk crystals, placed in the middle of such stacks' channels, HSE06 gave a value for 43, and was 0.13 eV off on average (7% of the gap). That missed our marks, but beat predicting no change between like cases. Against 24 measured levels of transition metals placed likewise, HSE06 was 0.18 eV off on average (13% of the gap). That passed our check. Against 9 measured levels in insulators, which are less surely assigned, HSE06 gave a value for 7, and was 0.54 eV off on average (8% of the insulator's calculated gap), mostly too low. That missed our marks, but beat predicting no change between like cases. Against 36 measured valence offsets at insulators, HSE06 was 0.73 eV off on average (36% of their size), mostly too low. That missed our marks, but beat predicting no change between like cases. HSE06's isotropic hyperfine couplings were a median of 22% from 9 measured ones. That missed our marks, but beat predicting no change between like cases. For Si₃N₄ on the polar faces of Al₀.₂₅Ga₀.₇₅N, the HSE06 barrier for holes from Al₀.₂₅Ga₀.₇₅N into amorphous Si₃N₄, at its (0001) face, is 0.83 eV (19% of the latter layer's calculated gap) under one laboratory's measurement. For Si₃N₄ on the polar faces of Al₀.₂₅Ga₀.₇₅N, the HSE06 barrier for electrons from Al₀.₂₅Ga₀.₇₅N into amorphous Si₃N₄, at its (0001) face, is 0.70 eV (94%) over one laboratory's measurement. At the nitride's K centre (a dangling bond on Si with three N behind it), HSE06 had the neutral's spin on that Si, as measured, at 6 of 6 sites, and the measured negative U at 2 of 6 sites (with no value at 1). The mean of its two levels was 1.22 eV too low (27% of the gap). This is no independent check. "], "members": [{"member": "Cl", "note": "The stack was built round an H atom at this site, so a larger passivant may have less room than one that was there as the insulator grew.", "HSE06": 3.6, "HISS": 3.75, "r²SCAN": 3.73}, {"member": "F", "note": "The stack was built round an H atom at this site, so a larger passivant may have less room than one that was there as the insulator grew.", "HSE06": 6.49, "HISS": 6.68, "r²SCAN": 6.69}, {"member": "H", "note": "At the valence edge the capped site is only metastable, as HSE06 puts it 2.43 eV over the bare defect and a separate proton. The energies given are the capped site's, and no form with the H as a proton beside the bare defect is counted.", "HSE06": 4.0, "HISS": 4.1, "r²SCAN": 4.02}, {"member": "NH₂", "note": "The stack was built round an H atom at this site, so a larger passivant may have less room than one that was there as the insulator grew.", "HSE06": 4.2, "HISS": 4.39, "r²SCAN": 4.25}], "agreement": {"margin": 0.05, "all methods": {"on_each_member's_sign": {"agree": 4, "disagree": 0}, "on_each_pair's_order": {"agree": 6, "disagree": 0}}, "HISS against HSE06": {"on_each_member's_sign": {"agree": 4, "disagree": 0}, "on_each_pair's_order": {"agree": 6, "disagree": 0}, "mean_difference": 0.157, "mean_absolute_difference_as_percent_of_the_mean_size": 3.4, "mean_absolute_difference_in_changes_between_members_as_percent_of_their_mean_size": 3.5}, "r²SCAN against HSE06": {"on_each_member's_sign": {"agree": 4, "disagree": 0}, "on_each_pair's_order": {"agree": 6, "disagree": 0}, "mean_difference": 0.1, "mean_absolute_difference_as_percent_of_the_mean_size": 2.2, "mean_absolute_difference_in_changes_between_members_as_percent_of_their_mean_size": 7.0}}}]}